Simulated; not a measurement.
{"formula": "Sr2RhO4", "space_group": "I4_1/acd", "property": "lattice thermal conductivity", "of": {"temperature_K": 600}, "method": {"name": "the phonons' Boltzmann equation with three-phonon, four-phonon and isotope scattering but none by electrons or spins, and wave-like tunnelling between branches, on forces from r²SCAN", "program": "The DFT code, phono3py 4.13 and FourPhonon 1.3, with our own scripts for the force constants", "known_error": "In our test on six metals, against the lattice's part in published calculations that have the electrons' scattering, three came within 15% and three were about 2 to 4 times too high, and four carbides and nitrides that we checked for their high values were 4 to 9 times too high."}, "notes": ["The crystal is taken as perfectly ordered, and any mixing of its elements on one kind of site, as in a solid solution, would usually lower the conductivity, and greatly if their masses differ widely.", "The conductivity is a mean over directions, for the perfect lattice as it is at 0 K, whether or not that survives to this temperature.", "The force constants were fitted to the forces in 50 randomly displaced supercells, without the long-range forces of Born charges, which need a gap.", "The forces are those of the ferromagnetic state that was calculated, at 0 K. Heat that the spins carry is left out, and so is their scattering of phonons. That scattering would lower the lattice's part, above all where the spins are disordered.", "In r²SCAN the crystal has no gap, or one of under 0.1 eV. Heat that electrons carry, which is most of a good metal's, is left out, and so is their scattering of phonons. In our test, InAs, InSb and black phosphorus, whose calculated gaps are under 0.1 eV, came within 13% of their measured conductivities. Cu, TiC and θ-TaN came within 15% of the lattice's part in published calculations that have that scattering, but W was 4 times as high. Al was about 2 to 3.5 times as high as published even without it. TiN, HfN, TaC and NbC, which were checked for their high values, were 4 to 9 times as high as published lattice parts.", "The strongest bonds set the cubic forces' share, which says little of a loosely held atom.", "The carriers' medians are weighted by the heat that each mode carries, and that of the free path needn't be the product of the other two. These medians follow whichever modes still carry the heat, so more scattering can raise them.", "Branches are counted from the lowest at each wavevector.", "The phonons' mesh has 150 wavevectors, and a listed mode's share of the heat is that of all its equivalent wavevectors together. The modes nearest Γ also stand for the longer waves that the mesh misses, so their shares, and those of the lowest frequencies, depend on the mesh. The four-phonon rates are sampled at random, so the lifetime and share of a mode that is scattered mostly that way can be far off.", "Tunnelling between branches is in the conductivity, and is left out of the shares of the heat and of the medians.", "The heat capacity and the diffusivity too are the vibrations' alone.", "The supercells' electrons are smeared by 0.2 eV, which weakens any anomaly that comes from the Fermi surface.", "Wavevectors q are in the reciprocal axes of the conventional cell.", "The remaining notes are on the crystal's structure and ground state.", "Without a U, r²SCAN can turn an insulating oxide or halide with moments into a metal.", "r²SCAN can give a metal moments that are too large, or that the real one lacks, and can choose the wrong order."], "caution": "Some of these results are doubtful; see the notes after them.", "structure": {"origin_choice": 2, "cell": {"a": 5.447, "c": 25.846}, "sites": [["Sr", "16d", 0, 0.25, 0.0508], ["Rh", "8a", 0, 0.25, 0.375], ["O", "16d", 0, 0.25, 0.2953], ["O", "16f", 0.2001, 0.4501, 0.125]], "relaxed_in": "r²SCAN", "starting_structure": "a calculated one from the Materials Project"}, "values": {"conductivity_W_per_m_K": 1.8, "conductivity_by_axis_W_per_m_K": {"a": 1.8, "b": 1.8, "c": 1.6}, "isotopically_pure_conductivity_W_per_m_K": 1.8, "conductivity_in_100_nm_grains_W_per_m_K": 1.6, "conductivity_by_axis_within_one_100_nm_grain_W_per_m_K": {"a": 1.6, "b": 1.6, "c": 1.4}, "frequency_below_which_heat_is_carried_in_100_nm_grains_cm-1": {"50%": 69, "90%": 323}, "percent_of_heat_by_the_lowest_three_branches_in_100_nm_grains": 51, "lattice_thermal_diffusivity_mm2_per_s": 0.61, "isochoric_heat_capacity_MJ_per_m3_K": 2.88, "heat_carriers": {"median_free_path_nm": 9.0, "median_speed_km_per_s": 2.8, "median_lifetime_ps": 3.1, "percent_of_heat_capacity_that_carries_half_the_heat": 0.5}, "frequency_below_which_heat_is_carried_cm-1": {"50%": 51, "90%": 238}, "percent_of_heat_by_frequency_cm-1": {"0 to 50": 46, "50 to 100": 26, "100 to 150": 9, "150 to 200": 5, "200 to 250": 4, "250 to 300": 0, "300 to 350": 1, "350 to 400": 1, "400 to 450": 0, "450 to 500": 2, "over 500": 3}, "percent_of_heat_by_branch": {"1": 18, "2": 29, "3": 10, "4": 3, "5": 8, "6": 1, "7 to 84": 31}, "modes_that_carry_the_most_heat": [{"branch": 2, "at": "q = (1/5, 0, 1/3)", "equivalent_wavevectors": 8, "frequency_cm-1": 44, "speed_km_per_s": 2.9, "lifetime_ps": 11, "percent_of_heat": 8.9}, {"branch": 3, "at": "q = (0, 0, 1/3)", "equivalent_wavevectors": 2, "frequency_cm-1": 26, "speed_km_per_s": 6.0, "lifetime_ps": 36, "percent_of_heat": 7.7}, {"branch": 2, "at": "q = (1/5, 0, 0)", "equivalent_wavevectors": 4, "frequency_cm-1": 43, "speed_km_per_s": 2.9, "lifetime_ps": 15, "percent_of_heat": 6.8}, {"branch": 1, "at": "q = (1/5, 0, 1/3)", "equivalent_wavevectors": 8, "frequency_cm-1": 39, "speed_km_per_s": 3.0, "lifetime_ps": 5.3, "percent_of_heat": 4.4}, {"branch": 2, "at": "q = (1/5, 0, 2/3)", "equivalent_wavevectors": 8, "frequency_cm-1": 49, "speed_km_per_s": 2.8, "lifetime_ps": 6.2, "percent_of_heat": 3.5}, {"branch": 5, "at": "q = (1/5, 0, 0)", "equivalent_wavevectors": 4, "frequency_cm-1": 70, "speed_km_per_s": 5.1, "lifetime_ps": 2.4, "percent_of_heat": 3.4}, {"branch": 1, "at": "q = (1/5, 0, 0)", "equivalent_wavevectors": 4, "frequency_cm-1": 35, "speed_km_per_s": 2.8, "lifetime_ps": 7.4, "percent_of_heat": 3.1}, {"branch": 1, "at": "q = (0, 0, 1/3)", "equivalent_wavevectors": 2, "frequency_cm-1": 12, "speed_km_per_s": 2.8, "lifetime_ps": 56, "percent_of_heat": 2.7}], "heat_capacity_weighted_anharmonic_linewidth_percent_of_frequency": 7.2, "cubic_forces_at_classical_thermal_displacements_percent_of_harmonic": 25, "four_phonon_percent_of_heat_carrying_phonons_scattering": 21, "tunnelling_percent_of_conductivity": 28}, "ground_state": {"method": "r²SCAN", "program": "dft", "energy_above_hull_meV_per_atom": 0, "magnetic_order": "ferromagnetic", "kind_of_order_is_decided_in_this_method": false}, "notes_on_the_results": {"notes": ["The conductivity would be 24% higher without four-phonon scattering, and 1% higher in the relaxation-time approximation.", "The grains' walls are taken to scatter every phonon. The conductivity in grains includes 0.49 W/(m K) of tunnelling, which was calculated again with the walls' scattering added to the modes' widths. The values by axis within one grain include tunnelling.", "Tunnelling isn't calculated again for the mean values without four-phonon scattering and with one isotope of each element, but is held at 0.49 W/(m K).", "By the fitted force constants, the lowest optical mode at Γ is 57 cm⁻¹, moving the atoms mostly perpendicular to c, with 85% of its kinetic energy on Sr and 15% on O; and the lowest mode of the waves that double the cell, at the zone-boundary point q = (0, 0, 1), is 35 cm⁻¹, moving the atoms mostly perpendicular to c, with 59% of its kinetic energy on Sr, 24% on Rh and 18% on O. Under 40 cm⁻¹ the fit can be off by tens of cm⁻¹, and can hide a weak instability. A mode can be low because its atoms are heavy, so these shares needn't show which atom is held most loosely.", "At 600 K its phonons are strongly damped. Heat then also shifts their frequencies, which is left out, and can change the value by a third or more.", "A separate calculation of its harmonic spectrum, by frozen waves, found no imaginary mode at its own wavevectors.", "The remaining notes are on the crystal's structure and ground state.", "The crystal's relaxation began in space group C2/c with 28 atoms in the primitive cell, and ended within 0.03 Å of the higher symmetry of space group I4_1/acd.", "The magnetic order is undecided, since the lowest states are too close to rank with confidence.", "The ground state leaves out spin–orbit coupling, which is strong on Rh, and can change or remove the moments, and with them the order and any gap."]}, "run_times": {"this_property": ["Drawing of randomly displaced supercells: 2 s on 4 vCPUs (AMD EPYC).", "r²SCAN single point, 54 runs (spin-polarised): from 49 s (84 atoms, 16 k-points) to 7.5 min (112 atoms, 16 k-points) on 16 vCPUs, summing to 2.5 h.", "phono3py and FourPhonon, phonon Boltzmann transport with three-phonon scattering and randomly sampled four-phonon processes, after a fit of force constants to given forces (28 atoms, 150 three-phonon q-points): 4.2 min on 16 vCPUs (AMD EPYC).", "Together these used 41 vCPU-hours."]}}